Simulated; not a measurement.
{"formula": "CoRhAl2", "space_group": "P4/mmm", "property": "magnetic ground state among collinear orders", "method": {"name": "r²SCAN", "program": "dft", "known_error": "On metals of V to Ni other than oxides and halides in our tests, it told rightly whether a magnet has a net moment or is an antiferromagnet in 82 of 96, made strong magnets' net moments 14% too large on average, and gave moments to 13 of 22 that have no magnetic order. Its competing phases and elements may have used any of our builds. Put on one zero, their energies agreed within 0.13 meV per atom in nine of ten, but about one magnetic run in fifty ended in another state."}, "notes": ["The moments are spins alone, and a site's is that within a sphere whose radius is about 0.4 of its atom's shortest bond.", "r²SCAN puts the magnetic metals Cr, Fe and Co too low in energy beside many of their compounds, so one that has been made can seem unstable, most of all where that element is among its competing phases.", "Plain r²SCAN's moments in the antiferromagnetic metals that we tested were about right where the measured ones are large, but 1 to 2 μB too high where those are about 2 μB or less. Plain r²SCAN also gives moments, small or large, to many metals that have no magnetic order."], "caution": "Some of these results are doubtful; see the notes after them.", "structure": {"cell": {"a": 4.151, "c": 2.9}, "sites": [["Co", "1a", 0, 0, 0], ["Rh", "1c", 0.5, 0.5, 0], ["Al", "2e", 0, 0.5, 0.5]], "relaxed_in": "r²SCAN", "starting_structure": "a calculated one from the Alexandria database"}, "values": {"magnetic_order": "antiferromagnetic", "kind_of_order_is_decided_in_this_method": true, "net_moment_μB_per_formula_unit": 0.0, "site_moments_μB": {"Co": [1.01, -1.01]}, "list_of_orders": [{"order": "the ground state's order (spins opposed in all of the Co–Co pairs at 2.93 Å and all at 4.11 Å)", "energy_meV_per_magnetic_atom": -43}, {"order": "spins opposed in half of the Co–Co pairs at 2.93 Å and all at 4.11 Å", "energy_meV_per_magnetic_atom": -26}, {"order": "spins opposed in none of the Co–Co pairs at 2.93 Å and all at 4.11 Å (0.8 μB on Co)", "energy_meV_per_magnetic_atom": -25}, {"order": "spins opposed in all of the Co–Co pairs at 2.93 Å and none at 4.11 Å (0.7 μB on Co)", "energy_meV_per_magnetic_atom": -18.3}, {"order": "parallel spins (0.5 μB on Co)", "energy_meV_per_magnetic_atom": 0}]}, "ground_state": {"method": "r²SCAN", "program": "dft", "energy_above_hull_meV_per_atom": 22}, "notes_on_the_results": {"notes": ["By their coarse meshes of k-points, the list's energies can be several meV off.", "Another structure of this formula, one from Alexandria in space group P4/mmm too but with its atoms arranged differently, lies 14 meV per atom below the crystal.", "Spins are opposed in all of the Co–Co pairs at 2.90 Å and in all at 4.15 Å. The spins form alternating (111) layers, 2.1 Å apart.", "This is the lowest state found from ten collinear starts. The list's distances and energies, per Co, are from rougher runs with fewer k-points, on the structure relaxed from parallel spins. With the two compared states relaxed and with the full k-points, this state lies 51 meV per Co below parallel spins. The list leaves out further states, from +2.7 up."]}}